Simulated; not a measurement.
{"formula": "Ag6PaCl12", "space_group": "R-3", "property": "Bader charges", "method": {"name": "r²SCAN+rVV10, with Bader's analysis of the density", "program": "our DFT code", "known_error": "In our tests on over 100 crystals, our DFT code's and VASP's mean charges of an element differed by 0.01 e in the median, and by about 0.3 e at most, in perchlorates, where our DFT code's match a calculation with all the electrons."}, "notes": ["A Bader charge is not an oxidation state: in a salt it's usually smaller, and in an alloy it also counts how the atoms share the space.", "Our own script averages the atoms' charges, and gives any maximum of the density on a bond between two like atoms of a non-metal or metalloid to those atoms.", "Electrons between the atoms, as in an electride, count as an atom's unless the density has a maximum there.", "The values leave out spin–orbit coupling.", "The remaining notes are on the crystal's structure and ground state.", "Few compounds of Pa have been made, so a missing competing phase is likelier than usual."], "caution": "The crystal's structure or ground state is in some doubt; see the notes after the results.", "values": {"mean_charges_e": {"Ag": 0.68, "Pa": 2.64, "Cl": -0.56}, "mean_basin_volumes_Å3": {"Ag": 19.6, "Pa": 17.7, "Cl": 27.3}}, "structure": {"cell": {"a": 11.664, "c": 11.797}, "sites": [["Ag", "18f", 0.0042, 0.2429, 0.6195], ["Pa", "3a", 0, 0, 0], ["Cl", "18f", -0.0007, 0.2017, 0.3827], ["Cl", "18f", 0.016, 0.1837, 0.872]], "relaxed_in": "r²SCAN+rVV10", "starting_structure": "a calculated one from the Alexandria database"}, "ground_state": {"method": "r²SCAN+rVV10", "program": "our DFT code", "energy_above_hull_meV_per_atom": 38, "magnetic_order": "none"}, "notes_on_the_results": {"notes": ["The remaining notes are on the crystal's structure and ground state.", "The crystal's strongest bonds, judged by their lengths, formed layers before its relaxation, and now form a three-dimensional network.", "The ground state's Fermi level lies about 0.2 eV below a gap of about 0.9 eV, with 1 hole between them for every 19 atoms.", "By the formula's charges, there are holes on its Ag or its anions, which r²SCAN+rVV10 may spread too far. So the real crystal may have moments or a gap, as most other salts with such holes do in our calculations."]}, "run_times": {"this_property": ["Our DFT code, r²SCAN+rVV10 single point with Bader charges (19 atoms, 250 k-points): 42 s on 16 vCPUs (Intel Xeon)."]}}